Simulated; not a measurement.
{"formula": "CaMnTa2N4", "space_group": "Cmcm", "property": "magnetic ground state among collinear orders", "method": {"name": "r²SCAN", "program": "dft", "known_error": "On metals of V to Ni other than oxides and halides in our tests, it told rightly whether a magnet has a net moment or is an antiferromagnet in 82 of 96, made strong magnets' net moments 14% too large on average, and gave moments to 13 of 22 that have no magnetic order. Its competing phases and elements may have used any of our builds. Put on one zero, their energies agreed within 0.13 meV per atom in nine of ten, but about one magnetic run in fifty ended in another state."}, "notes": ["The moments are spins alone, and a site's is that within a sphere whose radius is about 0.4 of its atom's shortest bond.", "A label such as N3 counts that element's sites, in the structure's order.", "The values with spin–orbit coupling rest on a further run, with no atom moved and the spins started along c. All the others leave it out.", "Plain r²SCAN's moments in the antiferromagnetic metals that we tested were about right where the measured ones are large, but 1 to 2 μB too high where those are about 2 μB or less. Plain r²SCAN also gives moments, small or large, to many metals that have no magnetic order."], "caution": "Some of these results are doubtful; see the notes after them.", "values": {"magnetic_order": "antiferromagnetic", "kind_of_order_is_decided_in_this_method": true, "net_moment_μB_per_formula_unit": 0.0, "site_moments_μB": {"Mn": [2.52, -2.52], "Ta": [0.05, -0.05], "N3": [0.03, -0.03]}, "with_spin_orbit": {"sizes_of_spin_moments_μB": {"Mn": 2.52}}, "without_it_on_the_same_k_points": {"sizes_of_spin_moments_μB": {"Mn": 2.52}}, "list_of_orders": [{"order": "the ground state's order (spins opposed in all of the Mn–Mn pairs at 3.11 Å, half at 5.59 Å and none at 6.46 Å)", "energy_meV_per_magnetic_atom": -109}, {"order": "spins opposed in all of the Mn–Mn pairs at 3.11 Å, half at 5.59 Å and all at 6.46 Å", "energy_meV_per_magnetic_atom": -106}, {"order": "spins opposed in all of the Mn–Mn pairs at 3.11 Å, half at 5.59 Å and half at 6.46 Å", "energy_meV_per_magnetic_atom": -69}, {"order": "spins opposed in half of the Mn–Mn pairs at 3.11 Å, 1/4 at 5.59 Å and none at 6.46 Å", "energy_meV_per_magnetic_atom": -25}, {"order": "parallel spins", "energy_meV_per_magnetic_atom": 0}]}, "structure": {"cell": {"a": 3.126, "b": 10.697, "c": 10.907}, "sites": [["Ca", "4c", 0, 0.1036, 0.25], ["Mn", "4c", 0, 0.8349, 0.25], ["Ta", "8f", 0, 0.3701, 0.0482], ["N", "4a", 0, 0, 0], ["N", "4c", 0, 0.4399, 0.25], ["N", "8f", 0, 0.2716, 0.609]], "relaxed_in": "r²SCAN", "starting_structure": "a calculated one from the Alexandria database"}, "ground_state": {"method": "r²SCAN", "program": "dft", "energy_above_hull_meV_per_atom": 95}, "notes_on_the_results": {"notes": ["By their coarse meshes of k-points, the list's energies can be several meV off.", "Spins are opposed in all of the Mn–Mn pairs at 3.13 Å. The spins form (110) layers 1.0 to 2.0 Å apart, two up and two down.", "This is the lowest state found from 18 collinear starts. The list's distances and energies, per Mn, are from rougher runs with fewer k-points, on the structure relaxed from parallel spins. With the two compared states relaxed and with the full k-points, this state lies 147 meV per Mn below parallel spins. The list leaves out further states, from −24 up.", "By our own fit to the orders' energies, the couplings compete. So a non-collinear order, which this search leaves out, may be lower on the undistorted crystal, although this order's distortion can make up for that.", "In its magnetic order, a distortion strains the crystal by up to 0.2% and shifts atoms by up to 0.05 Å, which is averaged out in the structure that is given.", "The ground state's bands, in r²SCAN, touch or overlap only slightly, and that functional can close a real gap."]}}